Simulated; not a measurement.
{"material": "amorphous Ti₅₁Bi₃₉Si₁₀ oxide", "family": "optical oxide films and glasses", "design": {"base": "Ti", "second": "Bi", "second_percent": 39, "third": "Si", "third_percent": 10, "fourth": null, "fourth_percent": 0}, "nominal_atomic_percent": {"Bi": 13.9, "O": 64.35, "Si": 3.57, "Ti": 18.18}, "method": "One cell of this glass, which learned potentials quenched from the melt and DFT then relaxed. One cell's values scatter about the glass's. Springs kept the hot anions from pairing. So fast a quench leaves more disorder than a real glass has, and the composition may really crystallise or unmix. VASP then calculated the cells in r²SCAN+rVV10 at one k-point, without spin. A cell counts as relaxed if no force is over 0.15 eV/Å. A learned potential proposes how the ions follow a strain or a field, and directions in which it slides are pinned. That can leave one cell's modulus a fifth too high. The moduli are Voigt's averages, an upper bound. Neighbours are counted within 1.32 times the cation's usual distance to its three nearest anions, and their means are over the cations. The mean bond length averages each kind of bond's median. The formation energy is from the elements' crystals and molecules, whose runs had their own cutoff and k-meshes, with no correction. The electrons' responses are plain r²SCAN's. The spectrum is of independent electrons on a finer mesh, with the empty bands raised by HSE06's shift. Tauc's line is fitted where α is 30,000 to 200,000 per cm, and no gap is given where it ends well below the cells' lowest transitions. The index is at 633 nm, from ε∞ in a finite field, with that spectrum's dispersion.", "check_against_measurements": {"summary": "Against measurements on dense films and bulk glasses of oxides and oxynitrides, this method's mean error, and its root-mean-square error in a change, were: density 1% low and 5% (45 cases); Young's modulus 18% low and 21% (29 cases); index 1% high and 3% (34 cases); dielectric constant κ 3% low and 37% (76 cases); Tauc gap 13% low and 23% (31 cases, and 1 with no value). Over amorphous materials of all sorts, they were 1% high and 2% for 50 bond lengths, and 1% high and 13% for 53 coordination numbers. No formation energy or thermal conductivity was compared.", "properties": {"density": {"bar": "met", "least_change_taken_as_resolved": "12%"}, "Young's modulus": {"bar": "missed, with an error in a change of 21% (23% among films), against a bar of 11% and 64% for predicting no change", "least_change_taken_as_resolved": "26%"}, "refractive index": {"bar": "missed, with an error in a change of 4.1% among films, against a bar of 3.5% and 19% for predicting no change", "least_change_taken_as_resolved": "7%"}, "dielectric constant κ": {"bar": "missed, with an error in a change of 37% (45% among films), against a bar of 15% and 90% for predicting no change", "least_change_taken_as_resolved": "57%"}, "Tauc gap": {"bar": "missed, with an error in a change of 23%, against a bar of 9% and 39% for predicting no change", "least_change_taken_as_resolved": "26%"}, "mean bond length": {"bar": "missed, with an error in a change of 2.7% among films, against a bar of 2% and 22% for predicting no change", "least_change_taken_as_resolved": "4%"}, "mean coordination number": {"bar": "missed, with an error in a change of 13% (15% among films), against a bar of 10% and 69% for predicting no change", "least_change_taken_as_resolved": "17%"}}}, "atoms_in_the_cell": {"Bi": 14, "O": 65, "Si": 3, "Ti": 19}, "density_g_per_cm3": 5.819, "mean_coordination": 5.25, "mean_bond_length_angstrom": 2.063, "formation_energy_ev_per_atom": -2.574, "failures": ["It gave no elastic constants. They came out unstable, which this method's noise can cause."], "structure_from_the_learned_potential": {"cubic_cell_side_angstrom": 11.233, "positions_angstrom": {"Bi": [[5.285, 7.031, 7.762], [7.968, 10.148, 9.705], [7.742, 8.58, 5.247], [7.448, 4.894, 10.508], [7.573, 8.091, 1.583], [5.584, 10.998, 3.885], [1.61, 2.078, 8.214], [7.518, 4.791, 3.313], [5.01, 3.516, 6.166], [4.144, 0.051, 7.444], [1.071, 4.207, 0.375], [4.5, 3.502, 9.959], [9.278, 2.367, 9.079], [3.303, 0.657, 0.866]], "O": [[5.686, 5.84, 3.261], [10.197, 2.185, 7.192], [4.39, 7.2, 11.046], [9.798, 8.881, 2.421], [7.408, 7.436, 7.02], [7.45, 10.074, 3.016], [6.341, 9.028, 10.68], [0.989, 6.271, 9.131], [5.132, 10.829, 1.443], [10.738, 2.01, 0.433], [6.359, 1.451, 2.877], [9.144, 4.513, 7.687], [1.383, 0.348, 10.744], [10.48, 6.445, 7.36], [3.838, 5.61, 8.856], [5.473, 1.291, 5.887], [10.158, 0.404, 9.728], [6.719, 5.794, 8.71], [9.614, 4.223, 4.889], [6.31, 0.093, 8.382], [0.867, 8.652, 7.082], [2.612, 8.943, 0.892], [3.921, 3.614, 4.382], [7.372, 2.522, 7.55], [3.81, 1.899, 8.434], [2.644, 1.325, 6.249], [9.022, 8.654, 11.114], [9.39, 1.165, 2.835], [0.404, 8.977, 10.087], [0.125, 7.31, 1.259], [9.042, 6.071, 9.921], [6.757, 10.398, 5.721], [10.678, 10.682, 1.024], [5.551, 8.19, 4.784], [10.105, 3.864, 2.39], [0.217, 5.698, 3.488], [2.206, 6.054, 0.362], [1.35, 4.06, 7.282], [8.437, 1.654, 5.402], [3.795, 10.523, 10.473], [4.923, 5.854, 6.029], [9.497, 10.404, 4.725], [4.973, 1.856, 0.119], [2.483, 1.047, 3.68], [0.817, 3.301, 4.246], [11.018, 3.644, 9.491], [2.341, 10.117, 5.175], [5.378, 8.23, 1.865], [2.426, 3.285, 10.23], [7.731, 2.792, 0.951], [7.005, 4.121, 5.391], [2.902, 8.307, 9.162], [10.738, 7.913, 5.005], [0.327, 0.625, 5.338], [2.348, 3.203, 1.833], [3.427, 6.65, 2.685], [6.896, 6.08, 0.913], [2.08, 10.832, 8.307], [7.718, 0.199, 0.243], [4.697, 4.616, 0.642], [9.432, 8.278, 8.497], [1.225, 8.256, 3.312], [8.646, 6.66, 3.274], [8.805, 11.152, 7.322], [2.821, 7.368, 5.288]], "Si": [[11.044, 0.511, 11.083], [1.889, 0.434, 5.096], [10.832, 4.267, 3.831]], "Ti": [[9.368, 2.4, 1.617], [10.652, 8.829, 0.513], [0.016, 7.899, 8.401], [2.463, 2.911, 3.577], [8.709, 6.558, 8.148], [6.451, 1.169, 1.082], [8.539, 3.411, 6.267], [9.821, 0.638, 5.992], [0.065, 4.897, 8.134], [2.008, 7.53, 1.782], [2.126, 9.913, 9.786], [4.771, 9.034, 0.328], [4.866, 6.182, 1.416], [7.102, 0.725, 6.881], [4.469, 6.824, 4.475], [2.814, 6.658, 9.887], [10.614, 7.358, 3.365], [9.225, 10.568, 3.002], [1.441, 8.472, 5.258]]}}, "structure_relaxed_by_dft": {"cubic_cell_side_angstrom": 11.227, "positions_angstrom": {"Bi": [[5.258, 7.026, 7.768], [8.047, 10.184, 9.701], [7.735, 8.521, 5.254], [7.362, 4.881, 10.622], [7.525, 8.232, 1.492], [5.525, 10.93, 3.939], [1.617, 2.094, 8.192], [7.538, 4.871, 3.283], [5.005, 3.492, 6.12], [4.175, 0.052, 7.379], [1.056, 4.169, 0.353], [4.512, 3.467, 9.922], [9.25, 2.476, 9.061], [3.252, 0.654, 0.866]], "O": [[5.642, 5.832, 3.294], [10.236, 2.18, 7.202], [4.388, 7.203, 11.039], [9.824, 8.966, 2.43], [7.377, 7.283, 6.994], [7.414, 10.008, 3.137], [6.374, 9.007, 10.74], [0.988, 6.316, 9.109], [5.115, 10.798, 1.452], [10.73, 2.036, 0.396], [6.352, 1.392, 2.917], [9.138, 4.477, 7.706], [1.409, 0.462, 10.564], [10.426, 6.445, 7.372], [3.821, 5.6, 8.875], [5.499, 1.281, 5.849], [10.082, 0.408, 9.73], [6.69, 5.833, 8.817], [9.633, 4.231, 4.884], [6.3, 0.126, 8.388], [0.823, 8.674, 7.086], [2.59, 8.914, 0.924], [3.943, 3.594, 4.306], [7.386, 2.522, 7.525], [3.828, 1.909, 8.393], [2.664, 1.352, 6.188], [9.098, 8.73, 11.079], [9.45, 1.113, 2.858], [0.429, 8.999, 10.041], [0.104, 7.319, 1.262], [9.017, 6.01, 9.975], [6.72, 10.36, 5.774], [10.876, 10.7, 0.963], [5.524, 8.172, 4.807], [10.063, 3.842, 2.374], [0.198, 5.713, 3.432], [2.19, 6.042, 0.357], [1.374, 4.103, 7.245], [8.48, 1.647, 5.393], [3.774, 10.485, 10.463], [4.878, 5.82, 6.035], [9.47, 10.346, 4.846], [4.943, 1.842, 0.143], [2.485, 1.015, 3.625], [0.836, 3.306, 4.165], [11.06, 3.671, 9.466], [2.358, 10.108, 5.176], [5.33, 8.223, 1.866], [2.427, 3.293, 10.176], [7.72, 2.749, 0.987], [7.01, 4.111, 5.361], [2.934, 8.313, 9.131], [10.743, 7.889, 5.014], [0.329, 0.613, 5.293], [2.398, 3.12, 1.759], [3.404, 6.611, 2.693], [6.917, 6.123, 1.042], [2.093, 10.837, 8.205], [7.745, 0.133, 0.373], [4.793, 4.653, 0.589], [9.349, 8.262, 8.51], [1.215, 8.283, 3.317], [8.639, 6.749, 3.35], [8.8, 11.15, 7.358], [2.781, 7.347, 5.309]], "Si": [[11.078, 0.551, 11.006], [1.9, 0.433, 5.064], [10.828, 4.272, 3.794]], "Ti": [[9.358, 2.345, 1.62], [10.72, 8.877, 0.511], [11.191, 7.903, 8.384], [2.484, 2.885, 3.522], [8.655, 6.513, 8.214], [6.413, 1.102, 1.133], [8.532, 3.413, 6.23], [9.853, 0.655, 6.044], [0.096, 4.932, 8.112], [1.982, 7.504, 1.804], [2.124, 9.925, 9.683], [4.732, 9.028, 0.303], [4.862, 6.195, 1.451], [7.116, 0.697, 6.882], [4.444, 6.805, 4.493], [2.811, 6.67, 9.894], [10.577, 7.379, 3.358], [9.183, 10.556, 3.138], [1.425, 8.47, 5.252]]}}, "run_times": ["melt and quench on the learned potential PET-MAD-S 1.6 (with VASP's single points, to correct its pressure), 6 runs (98 to 101 atoms): 7,345 to 7,748 s each on 4 vCPUs (AMD EPYC).", "r²SCAN+rVV10 relaxation in VASP, 6 runs (98 to 101 atoms): 664 to 5,657 s each on 16 vCPUs (AMD EPYC, Intel Xeon).", "r²SCAN response to a field in VASP, 4 runs (98 to 101 atoms): 878 to 4,850 s each on 16 vCPUs (AMD EPYC, Intel Xeon).", "r²SCAN response to a field in VASP (again, by damped steps, as the Born charges had missed their sum rule), 3 runs (98 to 101 atoms): 2,055 to 3,394 s each on 16 vCPUs (AMD EPYC, Intel Xeon).", "r²SCAN+rVV10 force constants in VASP, 3 runs (98 to 101 atoms): 884 to 2,021 s each on 16 vCPUs (AMD EPYC, Intel Xeon).", "r²SCAN+rVV10 elastic constants in VASP, 5 runs (98 to 101 atoms): 1,409 to 3,123 s each on 16 vCPUs (AMD EPYC, Intel Xeon).", "HSE06 levels in VASP, 4 runs (98 to 101 atoms): 250 to 356 s each on 16 vCPUs (AMD EPYC, Intel Xeon).", "r²SCAN optical spectrum in VASP, 4 runs (98 to 101 atoms): 713 to 1,341 s each on 16 vCPUs (AMD EPYC, Intel Xeon).", "r²SCAN response to a field in VASP (again, by damped steps, as the Born charges had missed their sum rule), with no result: 8,342 s on 16 vCPUs (AMD EPYC).", "r²SCAN+rVV10 elastic constants in VASP, with no result: 1,826 s on 16 vCPUs (Intel Xeon)."]}